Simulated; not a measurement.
{"formula": "CaSb10O10S6", "space_group": "C2/c", "property": "point defect", "of": {"defect": "Mn on Sb's site", "site_is_one_of": [["Sb", "8f", 0.0484, 0.4932, 0.9096], ["Sb", "8f", 0.0601, 0.056, 0.0836], ["Sb", "8f", 0.097, 0.3885, 0.7501], ["Sb", "8f", 0.1638, 0.1131, 0.4503], ["Sb", "8f", 0.2261, 0.4095, 0.1324]]}, "method": {"name": "r²SCAN supercell at one k-point, searched from several starting structures in PBEsol, corrected for its size, and set against HSE06's band edges", "program": "VASP 6.6.1, with our DFT code for the band edges and the permittivity, and pydefect 0.10.1 for the correction", "known_error": "Twenty-nine levels of Ti to Cu, nearly all in tetrahedral semiconductors, were 0.2 eV from measured ones on average, but both in gaps of over 3.5 eV were 0.8 too high; formation energies were 0.5 eV off for Schottky and Frenkel pairs, nearly all in halides, and a like calculation of neutral oxygen vacancies was 0.8 eV off."}, "notes": ["The band edges are HSE06's, by our DFT code, 2.5 eV apart. Aligned by the mean electrostatic potential, HSE06's valence-band top lies 0.31 eV below r²SCAN's, and its conduction-band bottom 0.18 eV above r²SCAN's, whose gap is 2.02 eV with the supercell's settings. These values leave out spin–orbit coupling, which narrows the ground state's gap by 0.04 eV. Unless it is said below, a deep level stays put while those edges move, so its depth changes by that edge's shift.", "Only the nearest neighbours are listed, so longer bonds may be left out.", "The remaining notes are on the crystal's structure and ground state.", "The gap in r²SCAN is typically 20 to 30% too narrow, by our tests."], "caution": "Some of these results are doubtful; see the notes after them.", "values": {"stable_charges": null, "transition_levels": null, "formation_energy_with_fermi_level_at_valence_band_top_eV": null, "formation_energy_with_fermi_level_in_mid_gap_eV": null}, "structure": {"cell": {"a": 25.599, "b": 5.721, "c": 17.142, "beta": 117.58}, "sites": [["Ca", "4e", 0, 0.0513, 0.25], ["Sb", "8f", 0.0484, 0.4932, 0.9096], ["Sb", "8f", 0.0601, 0.056, 0.0836], ["Sb", "8f", 0.097, 0.3885, 0.7501], ["Sb", "8f", 0.1638, 0.1131, 0.4503], ["Sb", "8f", 0.2261, 0.4095, 0.1324], ["O", "8f", 0.0242, 0.1698, 0.4815], ["O", "8f", 0.0298, 0.3844, 0.1796], ["O", "8f", 0.0438, 0.1439, 0.6637], ["O", "8f", 0.0615, 0.2808, 0.8251], ["O", "8f", 0.0824, 0.2451, 0.3717], ["S", "8f", 0.1723, 0.0722, 0.3119], ["S", "8f", 0.1751, 0.2533, 0.6417], ["S", "8f", 0.2043, 0.4836, 0.9742]], "relaxed_in": "r²SCAN", "starting_structure": "a measured one from the Crystallography Open Database"}, "ground_state": {"method": "r²SCAN", "program": "our DFT code", "energy_above_hull_meV_per_atom": 0, "magnetic_order": "none"}, "notes_on_the_results": {"notes": ["The perfect crystal gains by a distortion that a defect or a carrier set off in another calculation, so it is probably unstable at 0 K, and these numbers are for the undistorted form.", "Charges from +4 to −2 were calculated, in a supercell of 108 atoms whose images lie 11.4 Å apart. There, at one mean-value k-point, away from Γ, VASP relaxed 53 defect structures with PBEsol, and then, with r²SCAN, the best at each charge that the defect held. A relaxation stops, often at its first step in the second functional, once it is predicted to gain under 4 meV more in the first or 8 meV in the second, and that gain is counted. One that runs out of steps may have up to 50 meV left. The size correction (after Kumagai and Oba) uses a static permittivity taken as 15 to 26 by axis. In our DFT code's perturbation theory with r²SCAN a polar vibration is too near zero in frequency to fix the permittivity, and that vibration is taken as real and very soft. Of the five sites that Sb has, only three were calculated.", "The defect's levels aren't settled, since at a charge of +4, +3 and 0 a run didn't finish or didn't settle.", "The study goes on without counting those runs of the defect, so none of the numbers below is settled. As the Fermi level rises through the gap, the defect's charge goes from +3 to +1, then 0, then −1, then −2. (+3/+1) lies 0.06 eV above the valence-band top and 2.45 eV below the conduction-band bottom. It takes more than one electron at once (negative U), and there the charge +2 lies 0.16 eV higher. (+1/0) lies 0.37 eV above the valence-band top and 2.13 eV below the conduction-band bottom. (0/−1) lies 1.01 eV above the valence-band top and 1.49 eV below the conduction-band bottom. (−1/−2) lies 2.15 eV above the valence-band top and 0.36 eV below the conduction-band bottom.", "At a charge of +3, with one unpaired electron and 73% of the atoms' spin on one Mn, it has 4 S at 1.97 to 2.16 Å, where Sb had 3 S at 2.38 to 2.54 Å, and lies 0.6 Å off the site, and one S atom has moved 3.2 Å towards the defect's site. At a charge of +1, with three unpaired electrons and 88% of the atoms' spin on one Mn, it has 4 S at 2.12 to 2.31 Å, where Sb had 3 S at 2.38 to 2.54 Å, and lies 0.6 Å off the site, and one S atom has moved 1.1 Å towards the defect's site. At a charge of 0, with four unpaired electrons and 95% of the atoms' spin on one Mn, it has 4 S at 2.25 to 2.40 Å, where Sb had 3 S at 2.38 to 2.54 Å, and lies 0.5 Å off the site, and one S atom has moved 1.1 Å towards the defect's site. At a charge of −1, with five unpaired electrons and 97% of the atoms' spin on one Mn, it has 4 S at 2.37 to 2.57 Å, where Sb had 3 S at 2.38 to 2.54 Å, and lies 0.4 Å off the site, and 2 S atoms have moved 0.7 to 0.9 Å off their sites. At a charge of −2, with four unpaired electrons and 90% of the atoms' spin on one Mn, it has 3 S at 2.30 to 2.60 Å, where Sb had 3 S at 2.38 to 2.54 Å, and lies 1.1 Å off the site, and one S atom has moved 0.9 Å off its site.", "Formation energy, not settled: 0.78 eV with the Fermi level in mid-gap (0.52 eV at the valence-band top and −0.83 eV at the conduction-band bottom), under the conditions of growth that favour the defect most, with chemical potentials, counted from the elements at 0 K, of −1.84 eV for Mn and −0.17 eV for Sb, in equilibrium with solid Ca₂Sb₂O₇ from the Materials Project, solid Mn₃O₄, solid MnS from the Materials Project and solid CaSO₄ from the Materials Project. Where the energy is below zero, the defect would form until it had moved the Fermi level.", "At a charge of 0 the defect can capture an electron from the conduction-band bottom, which frees 1.49 eV. Its luminescence isn't settled, since its levels aren't, so these numbers are only for information. The atoms then move, by 5.3 amu^½ Å in mass-weighted distance, and give 0.70 eV to phonons, so the emission peaks at 0.80 eV. Of that relaxation, 0.17 eV is the correction for the cell's size, mostly for the ions' polarisation beyond it. The motion and its forces are only those within the cell. By the forces that set off that motion, the phonons' mean energy is 33 meV, and so the Huang–Rhys factor is 21. That makes the band 0.36 eV wide at half its height in the cold, and 0.48 eV at 300 K. The two states' parabolas cross 0.23 eV up, which is the classical barrier to capture without light. Any error in HSE06's gap passes into these energies.", "At a charge of +4, +3, +2, 0, −1 and −2 at least one starting structure didn't settle, or rearranged the whole cell, and is left out. It didn't settle on every site, so a lower one may have been missed. Where Mn has a partly filled d or f shell, its levels are less sure, since r²SCAN misplaces such a shell. That near the valence-band top, and at so high a charge, (+3/+1) may not lie in the gap at all, given the error of the correction for the cell's size."]}, "run_times": {"this_property": ["Our DFT code, HSE06 single point with band energies (54 atoms, 5 k-points, bands at 4 k-points): 12 min on 32 vCPUs (AMD EPYC).", "Our DFT code, r²SCAN single point with band energies (54 atoms, 24 k-points, bands at 4 k-points): 27 s on 16 vCPUs (AMD EPYC).", "Our DFT code, r²SCAN DFPT Γ-point phonons, permittivity and Born charges with their ground state (54 atoms, 24 k-points, further k-points of its own for the field's response): 15 min on 16 vCPUs (AMD EPYC).", "Our DFT code, r²SCAN DFPT Γ-point phonons with their ground state (54 atoms, 60 k-points): 40 min on 16 vCPUs (AMD EPYC).", "pydefect, finite-size charge corrections, 41 runs: 2 to 7 s each on 4 vCPUs, summing to 2.0 min.", "Its runs, timed or not, include those on the perfect crystal, and any on an element, but not those behind its hull of competing phases."]}}